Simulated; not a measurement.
{"formula": "Ti3CrCo2", "space_group": "Cmmm", "property": "electric field gradients and quadrupole couplings", "method": {"name": "r²SCAN", "program": "dft", "known_error": "In our tests on 74 crystals, none a known magnet or with a U, 83 quadrupole couplings lay typically 10% from the measured ones, but small ones can be far off, and in four salts with nearly degenerate d orbitals Fe's Mössbauer splittings were mostly 1.6 to 3 times too large."}, "notes": ["The gradients are for atoms at rest. Vzz is the tensor's principal value of largest size. A coupling is the size of eQVzz/h, for the isotope's tabulated quadrupole moment Q (Stone, IAEA, INDC(NDS)-0833, 2021). A site's number counts its element's sites in the structure's order.", "The gradients are those of the magnetic state, whose order, uneven filling of the orbitals or slight distortion can give a site a gradient or an asymmetry that the structure's symmetry forbids. Where it makes a site's atoms differ, the largest is given. An NQR line leaves out the hyperfine field of that order, which would split it.", "The remaining notes are on the crystal's structure and ground state.", "r²SCAN puts the magnetic metals Cr, Fe and Co too low in energy beside many of their compounds, so one that has been made can seem unstable, most of all where that element is among its competing phases.", "r²SCAN can give a metal moments that are too large, or that the real one lacks, and can choose the wrong order."], "caution": "Some of these results are doubtful; see the notes after them.", "values": {"sites": {"Ti1": {"Vzz_1e21_V_per_m2": 0.43, "asymmetry": 0.2, "isotope": "49Ti", "quadrupole_coupling_size_MHz": 2.59, "highest_NQR_line_MHz": 0.552}, "Ti2": {"Vzz_1e21_V_per_m2": 0.53, "asymmetry": 0.37, "isotope": "49Ti", "quadrupole_coupling_size_MHz": 3.18, "highest_NQR_line_MHz": 0.673}, "Cr": {"Vzz_1e21_V_per_m2": -2.52, "asymmetry": 0.27, "isotope": "53Cr", "quadrupole_coupling_size_MHz": 9.15, "highest_NQR_line_MHz": 4.63}, "Co": {"Vzz_1e21_V_per_m2": 1.36, "asymmetry": 0.02, "Vzz_axis": "along c", "isotope": "59Co", "quadrupole_coupling_size_MHz": 13.8, "highest_NQR_line_MHz": 2.96}}}, "structure": {"cell": {"a": 4.271, "b": 12.812, "c": 2.973}, "sites": [["Ti", "2a", 0, 0, 0], ["Ti", "4i", 0, 0.3323, 0], ["Cr", "2c", 0.5, 0, 0.5], ["Co", "4j", 0, 0.1662, 0.5]], "relaxed_in": "r²SCAN", "starting_structure": "a calculated one from the Alexandria database"}, "ground_state": {"method": "r²SCAN", "program": "dft", "energy_above_hull_meV_per_atom": 52, "magnetic_order": "ferromagnetic"}, "notes_on_the_results": {"notes": ["By Löwdin's projections, Co's d orbitals hold 7.81 electrons, and dxy + dx²−y² − (dxz + dyz)/2 − dz² is +0.01, with z along the axis of Vzz. These counts move charge from anions to cations, so they compare only between sites with like neighbours, and to about 0.03 electron. A positive imbalance makes Vzz more positive, but uneven p orbitals, which aren't counted, often outweigh it.", "At Ti1, Ti2 and Cr, a coarser mesh of k-points may change the gradient by up to a quarter, or by 0.04 × 10²¹ V/m² where it is small."]}, "run_times": {"this_property": ["r²SCAN single point with electric field gradients, 2 runs (6 atoms, spin-polarised): 41 s (2,304 k-points) and 1.8 min (4,800 k-points) on 16 vCPUs (AMD EPYC).", "r²SCAN single point (6 atoms, 1,056 k-points, spin-polarised): 82 s on 4 vCPUs (AMD EPYC).", "Together these used 45 vCPU-minutes."]}}